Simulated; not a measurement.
{"formula": "NiPt5Sb", "space_group": "P4/mmm", "property": "magnetic moments under pressure", "method": {"name": "r²SCAN, from cells of slightly less and more volume with the shape and atoms relaxed, at 0 K", "program": "dft", "known_error": "In our tests of r²SCAN on three strongly magnetic metals, the net moment's fall with pressure was within 12% of the measured one in two of them, but three times too small in YFe₂, and in 29 crystals whose d ln m/d ln V was 1 or more, another meta-GGA found no magnetic order in half, and typically differed by a factor of two in the rest."}, "notes": ["The values leave out spin–orbit coupling.", "The remaining notes are on the crystal's structure and ground state.", "r²SCAN can give a metal moments that are too large, or that the real one lacks, and can choose the wrong order."], "caution": "Some of these results are doubtful; see the notes after them.", "structure": {"cell": {"a": 3.876, "c": 7.691}, "sites": [["Ni", "1a", 0, 0, 0], ["Pt", "1c", 0.5, 0.5, 0], ["Pt", "4i", 0, 0.5, 0.2551], ["Sb", "1d", 0.5, 0.5, 0.5]], "relaxed_in": "r²SCAN", "starting_structure": "a calculated one from the Alexandria database"}, "values": {"log_moment_slope_with_log_volume": 2.17, "hydrostatic_bulk_modulus_GPa": 198}, "ground_state": {"method": "r²SCAN", "program": "dft", "energy_above_hull_meV_per_atom": 27, "magnetic_order": "antiferromagnetic"}, "notes_on_the_results": {"notes": ["With 2% less and more volume (steps of 0.02 in ln V), and the shape and atoms relaxed, in the same magnetic order, the pressure changes by +4.16 and −3.75 GPa, which is a bulk modulus of 198 GPa. Each 1% of volume changes a by 0.34% and c by 0.33%.", "The integral of the spin density's size, which is 0.20 μB per atom, changes by −4.59% when squeezed and by +4.09% when stretched, so d ln m/d ln V is 2.17.", "Its elastic constants didn't settle whether the structure is mechanically stable, and these results are for it with its symmetry kept."]}, "run_times": {"this_property": ["r²SCAN relaxation in a fixed cell, 6 runs (14 atoms, 400 k-points, spin-polarised): from 29 s (1 step) to 86 s (3 steps) on 16 vCPUs (AMD EPYC), summing to 6.5 min."]}}